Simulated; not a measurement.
{"formula": "NbCo4Ru", "space_group": "F-43m", "property": "Bader charges", "method": {"name": "r²SCAN, with Bader's analysis of the density", "program": "our DFT code", "known_error": "In our tests on over 100 crystals, our DFT code's and VASP's mean charges of an element differed by 0.01 e in the median, and by about 0.3 e at most, in perchlorates, where our DFT code's match a calculation with all the electrons."}, "notes": ["A Bader charge is not an oxidation state: in a salt it's usually smaller, and in an alloy it also counts how the atoms share the space.", "Our own script averages the atoms' charges, and gives any maximum of the density on a bond between two like atoms of a non-metal or metalloid to those atoms.", "Electrons between the atoms, as in an electride, count as an atom's unless the density has a maximum there.", "The remaining notes are on the crystal's structure and ground state.", "r²SCAN puts the magnetic metals Cr, Fe and Co too low in energy beside many of their compounds, so one that has been made can seem unstable, most of all where that element is among its competing phases.", "r²SCAN can give a metal moments that are too large, or that the real one lacks, and can choose the wrong order."], "caution": "The crystal's structure or ground state is in some doubt; see the notes after the results.", "values": {"mean_charges_e": {"Nb": 1.25, "Co": -0.19, "Ru": -0.51}, "mean_basin_volumes_Å3": {"Nb": 13.0, "Co": 11.1, "Ru": 16.6}}, "structure": {"cell": {"a": 6.664}, "sites": [["Nb", "4a", 0, 0, 0], ["Co", "16e", 0.625, 0.625, 0.625], ["Ru", "4c", 0.25, 0.25, 0.25]], "relaxed_in": "r²SCAN", "starting_structure": "a calculated one from the Alexandria database"}, "ground_state": {"method": "r²SCAN", "program": "our DFT code", "energy_above_hull_meV_per_atom": 13, "magnetic_order": "ferromagnetic"}, "notes_on_the_results": {"notes": ["The remaining notes are on the crystal's structure and ground state.", "The ground state leaves out spin–orbit coupling, which is strong on Ru, and can change or remove the moments, and with them the order and any gap."]}, "run_times": {"this_property": ["Our DFT code, r²SCAN single point with Bader charges (6 atoms, 11×11×11 k-mesh, spin-polarised): 66 s on 4 vCPUs (AMD EPYC)."]}}